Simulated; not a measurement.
{"formula": "AuGaO2", "space_group": "R-3m", "property": "dielectric response", "method": {"name": "r²SCAN perturbation theory, at 0 K", "program": "dft", "known_error": "In our tests against measurements, in r²SCAN, electronic permittivities over 5, in transition metals' compounds, were typically 16% too high (12 crystals), and static ones under 20 in those compounds were 13% off (10, mostly measured at room temperature)."}, "notes": ["The indices and the reflectance, at normal incidence, hold well below the gap and above the vibrations, and the polarisability is by Clausius and Mossotti's relation. A single permittivity is a mean over directions, and the single index and the reflectance follow from the mean electronic permittivity. The principal indices are listed lowest first, and the birefringence is their spread.", "Tensors have x along a and y in the plane of a and b, and a Born tensor is that of the atom at its site's listed position, with a row for each direction of the field.", "The listed frequencies are harmonic, at Γ and transverse, with each degenerate set given once. Stability away from Γ wasn't calculated.", "The values leave out spin–orbit coupling."], "caution": "Some of these results are doubtful; see the notes after them.", "structure": {"cell": {"a": 3.003, "c": 18.48}, "sites": [["Au", "3a", 0, 0, 0], ["Ga", "3b", 0, 0, 0.5], ["O", "6c", 0, 0, 0.1132]], "relaxed_in": "r²SCAN", "starting_structure": "a calculated one from the Open Quantum Materials Database"}, "values": {"static_permittivity": 12.0, "electronic_permittivity": 7.34, "ionic_permittivity": 4.61, "refractive_index": 2.71, "principal_refractive_indices": [2.376, 2.862, 2.862], "birefringence": 0.486, "reflectance_below_the_gap": 0.212, "electronic_polarisability_Å3_per_formula_unit": 7.8, "static_permittivity_tensor": [[13.2, 0, 0], [0, 13.2, 0], [0, 0, 9.49]], "electronic_permittivity_tensor": [[8.19, 0, 0], [0, 8.19, 0], [0, 0, 5.65]], "born_charges_e": [{"site": "Au", "mean": 1.21, "tensor": [[0.7, 0, 0], [0, 0.7, 0], [0, 0, 2.21]]}, {"site": "Ga", "mean": 3.36, "tensor": [[3.45, 0, 0], [0, 3.45, 0], [0, 0, 3.17]]}, {"site": "O", "mean": -2.28, "tensor": [[-2.08, 0, 0], [0, -2.08, 0], [0, 0, -2.69]]}], "infrared_active_frequencies_cm-1": [100, 268, 383, 535], "permittivity_that_each_adds": [0.01, 0.01, 3.32, 1.28], "other_optical_frequencies_cm-1": [367, 679], "highest_polar_longitudinal_frequency_cm-1": 693}, "ground_state": {"method": "r²SCAN", "program": "dft", "energy_above_hull_meV_per_atom": 3, "magnetic_order": "none"}, "notes_on_the_results": {"notes": ["The k-mesh may be coarse for the vibrations. It wasn't refined further, since a small error in their forces would change the static permittivity by under 4%.", "Of the 4.61 that the ions add to the mean permittivity, 3.32 comes from the vibration at 383 cm⁻¹ (kinetic energy 76% O and 23% Ga) and 1.28 from that at 535 cm⁻¹ (85% O and 12% Ga). The polar vibrations' mean frequency, weighted by what each adds and taken over inverse squares, is 412 cm⁻¹.", "The lowest optical vibration's kinetic energy is 54% Ga, 34% Au and 13% O, and the highest one's 100% O.", "With so narrow a gap the electronic permittivity can be far off.", "The structure's symmetry forbids piezoelectricity.", "The remaining notes are on the crystal's structure and ground state.", "In r²SCAN, a gap as narrow as this crystal's is often half the real one, or less."]}, "run_times": {"this_property": ["r²SCAN DFPT Γ-point phonons, permittivity and Born charges with their ground state (4 atoms, 432 k-points, further k-points of its own for the field's response): 37 s on 4 vCPUs (AMD EPYC)."]}}